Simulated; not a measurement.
{"formula": "SrAg8Zn4", "space_group": "I4/mmm", "property": "relaxed structure and formation energy", "method": {"name": "r²SCAN", "program": "dft", "known_error": "On alloys and other crystals with few anions or none in our tests, it missed measured formation enthalpies by 0.05 eV per atom and volumes by 1.5% on average. Its competing phases and elements may have used any of our builds. Put on one zero, their energies agreed within 0.13 meV per atom in nine of ten, but about one magnetic run in fifty ended in another state."}, "notes": ["A learned potential took the relaxation's first steps, and DFT finished it. No distortion of lower symmetry was looked for, except any that an order of spins or orbitals brings, so the crystal may be unstable against one.", "The hull is built from a list of measured and predicted phases of these elements, in the same method. Most of those were relaxed by a learned potential and then loosely by DFT, which in a few left the potential's cell as it was.", "In our tests the cohesive energies of 22 transition metals missed by 0.4 eV per atom on average, and a compound carries its elements' errors in proportion.", "The states at the Fermi level are averaged over about 0.1 eV.", "A label such as Ag1 counts that element's sites, in the structure's order.", "The formation energy is relative to fcc Sr (ferromagnetic in r²SCAN, unlike the real metal; the moments lower that metal by about 8 meV per Sr atom), fcc Ag and hcp Zn.", "Our list of phases has no other structure of this formula, so none was compared."], "values": {"formation_energy_eV_per_atom": -0.135, "energy_above_hull_meV_per_atom": 0, "cohesive_energy_eV_per_atom": 2.49, "band_gap_eV": 0.0, "states_at_fermi_level_per_eV_per_atom": 0.34, "unenhanced_sommerfeld_coefficient_mJ_per_K2_per_mol_of_atoms": 0.79, "density_g_per_cm3": 8.69, "volume_Å3_per_atom": 17.82, "magnetic_order": "none", "dimensions_of_bonding": 3, "is_polar": false, "nearest_neighbours_Å": {"Zn–Zn": 2.62, "Ag–Zn": 2.7, "Ag–Ag": 2.82, "Sr–Ag": 3.29}, "neighbours": {"Sr": "12 Ag (4 at 3.29 and 8 at 3.35 Å) and 8 Zn at 3.57 Å", "Ag1": "9 Ag at 2.82 to 3.29 Å, 4 Zn at 2.85 Å and 1 Sr at 3.29 Å", "Ag2": "4 Zn at 2.70 Å, 6 Ag (2 at 2.88 and 4 at 2.96 Å) and 2 Sr at 3.35 Å [distorted icosahedron]", "Zn": "2 Zn at 2.62 Å, 8 Ag (4 at 2.70 and 4 at 2.85 Å) and 2 Sr at 3.57 Å [icosahedron]"}, "lowest_mixture_of_other_formulas": [{"formula": "SrAg9Zn3", "space_group": "C2/m", "share_of_atoms": 0.883, "formation_energy_eV_per_atom": -0.123, "structure_is_from": "Alexandria"}, {"formula": "Sr4Zn51", "space_group": "R-3", "share_of_atoms": 0.112, "formation_energy_eV_per_atom": -0.219, "structure_is_from": "the Materials Project"}, {"formula": "SrAg5", "space_group": "P6/mmm", "share_of_atoms": 0.005, "formation_energy_eV_per_atom": -0.181, "structure_is_from": "the Materials Project"}], "energy_above_that_mixture_meV_per_atom": -1}, "structure": {"cell": {"a": 9.401, "c": 5.241}, "sites": [["Sr", "2a", 0, 0, 0], ["Ag", "8i", 0.3499, 0, 0], ["Ag", "8j", 0.2773, 0.5, 0], ["Zn", "8f", 0.25, 0.25, 0.25]], "relaxed_in": "r²SCAN", "before_relaxation": {"source": "a calculated one from the Open Quantum Materials Database", "space_group": "I4/mmm", "cell": {"a": 9.509, "c": 5.311}, "sites": [["Sr", "2a", 0, 0, 0], ["Ag", "8i", 0.3493, 0, 0], ["Ag", "8j", 0.2787, 0.5, 0], ["Zn", "8f", 0.25, 0.25, 0.25]]}}, "notes_on_the_results": {"notes": ["The relaxed crystal is itself among the listed phases, one from OQMD.", "No lower state came from starting with parallel spins."]}, "run_times": {"relaxation_and_ground_state": ["The learned potential PET-MAD, first guess at the structure, which DFT may not use (13 atoms): 13 s on 4 vCPUs (AMD EPYC).", "r²SCAN single point, 5 runs (13 atoms): from 14 s (45 k-points, spin-polarised) to 28 s (384 k-points) on 4 vCPUs (AMD EPYC), summing to 97 s.", "r²SCAN relaxation (13 atoms, 160 k-points, 4 steps): 9 s on 16 vCPUs (AMD EPYC).", "r²SCAN single point with band energies (13 atoms, 180 k-points, bands at 129 k-points): 16 s on 16 vCPUs (AMD EPYC).", "Together these used 14 vCPU-minutes."]}}